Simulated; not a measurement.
{"formula": "Zr2Pt2Bi", "space_group": "P4/mbm", "property": "plasma frequency and Fermi velocity", "method": {"name": "r²SCAN", "program": "The DFT code and BoltzTraP2 26.3.1", "known_error": "In our tests on 28 metals, its plasma frequencies missed the measured ones by 13% in the median and were mostly too high, most of all in the magnets Fe and FeSn, at 1.7 and 2.6 times the measured."}, "notes": ["BoltzTraP2 interpolated the bands from 270 irreducible k-points. The sums over the Fermi surface are at 300 K, without spin–orbit coupling. The plasma frequency is Drude's, unscreened. All electrons are taken to have one mean free path λ, which isn't calculated. Correlations that make electrons heavier are left out."], "structure": {"cell": {"a": 7.76, "c": 3.398}, "sites": [["Zr", "4g", 0.1626, 0.6626, 0], ["Pt", "4h", 0.372, 0.872, 0.5], ["Bi", "2b", 0, 0, 0.5]], "relaxed_in": "r²SCAN", "starting_structure": "a calculated one from the Alexandria database"}, "values": {"plasma_frequency_eV": 4.32, "rms_fermi_velocity_1e5_m_per_s": 5.29, "resistivity_times_mean_free_path_1e-16_ohm_m2": 14.7, "lowest_plasma_frequency_eV": 3.71, "highest_plasma_frequency_eV": 5.33, "resistivity_times_mean_free_path_along_best_axis_1e-16_ohm_m2": 10.7, "resistivity_times_mean_free_path_along_worst_axis_1e-16_ohm_m2": 18.1}, "ground_state": {"method": "r²SCAN", "program": "dft", "energy_above_hull_meV_per_atom": 106, "magnetic_order": "none"}, "notes_on_the_results": {"notes": ["The plasma frequency is 3.71 eV in the ab plane and 5.33 along c, with a root mean square of 4.32. On their own k-mesh, these sums have 0.52 states per eV and atom at the Fermi level.", "The resistivity times λ is 18.1 × 10⁻¹⁶ Ω m² in the ab plane and 10.7 along c, with a harmonic mean of 14.7."]}, "run_times": {"this_property": ["r²SCAN single point with band energies (10 atoms, 216 k-points, bands at 48 k-points): 25 s on 4 vCPUs (Intel Xeon).", "r²SCAN single point with band energies, 4 runs (10 atoms, 216 k-points): from 15 s (bands at 270 k-points) to 56 s (bands at 320 k-points) on 16 vCPUs (Intel Xeon), summing to 2.0 min.", "BoltzTraP2, band interpolation and Boltzmann transport, 3 runs (10 atoms): from 5 s (8 bands, 48 irreducible k-points) to 7 s (9 bands, 270 irreducible k-points) on 4 vCPUs (AMD EPYC), summing to 18 s.", "Together these used 36 vCPU-minutes."]}}